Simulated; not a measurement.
{"formula": "PbBiO2Cl", "space_group": "Cmcm", "property": "relaxed structure and ground state", "method": {"name": "SCAN", "program": "VASP 6.6.1", "in_general": "The crystal is relaxed with density functional theory in VASP, a plane-wave PAW code, using SCAN, a meta-GGA functional, with spin. DFT starts from a learned potential's guess (PET-MAD or PET-OMat) where that lies near the starting structure, and from the starting structure too where the guess goes far. A few collinear magnetic orders are tried wherever a moment survives, and the relaxation keeps the starting symmetry unless such an order lowers it. All this is at 0 K, for perfectly ordered crystals, without zero-point energy, spin–orbit coupling, a Hubbard U or long-range dispersion forces. VASP gives the energies, forces and stresses, and our own optimiser moves the atoms and the cell, with the stress corrected for the finite cutoff.", "caveats": ["Spin–orbit coupling, which is left out, may narrow this gap. In our tests on 266 insulators with bismuth, pooled over methods from PBE and r²SCAN to hybrids and G₀W₀, it took 0.45 eV off the gap in the median, and up to 1.7."]}, "values": {"volume_Å3_per_atom": 19.51, "density_g_per_cm3": 8.23, "formation_energy_eV_per_atom": -1.308, "band_gap_eV": 2.35, "least_direct_gap_eV": 2.37, "magnetic_order": "none"}, "structure": {"cell": {"a": 5.638, "b": 12.393, "c": 5.585}, "sites": [["Pb", "4c", 0, 0.1073, 0.25], ["Bi", "4c", 0, 0.4106, 0.25], ["O", "8e", 0.2624, 0, 0], ["Cl", "4c", 0, 0.754, 0.25]], "relaxed_in": "SCAN", "starting_structure": "a measured one from the Crystallography Open Database", "before_relaxation": {"space_group": "Cmcm", "cell": {"a": 5.627, "b": 12.425, "c": 5.575}, "sites": [["Pb", "4c", 0, 0.115, 0.25], ["Bi", "4c", 0, 0.41, 0.25], ["O", "8e", 0.25, 0, 0], ["Cl", "4c", 0, 0.75, 0.25]]}}, "measured": ["Measured at an unlisted temperature: a = 5.627 Å, b = 12.425 Å and c = 5.575 Å (Arkiv for Mineralogi och Geologi 2, 565, 1960; COD 9012425). The relaxed volume is 0.1% larger. In the measured cell, the relaxed fractional coordinates put every atom within 0.10 Å of its measured place."], "notes_on_the_results": {"notes": ["Relaxed PbBiO₂Cl: space group Cmcm, 10 atoms in the primitive cell, 19.51 Å³ per atom, 8.23 g/cm³", "Neighbours: Pb has 4 O at 2.43 Å and 4 Cl (2 at 3.28 and 2 at 3.35 Å). Bi has 4 O at 2.23 Å [BiO₄, all to one side, with angles of 74, 78 and 120°]. O has 2 Bi at 2.23 Å and 2 Pb at 2.43 Å. Cl has 4 Pb (2 at 3.28 and 2 at 3.35 Å). The shortest Bi–Bi distance is 3.57 Å, Pb–Bi 3.73 Å and Pb–Pb 3.86 Å.", "Formation energy: −1.308 eV per atom, from fcc Pb (space group Fm-3m), rhombohedral Bi (space group R-3m), O₂ molecules and Cl₂ molecules.", "Magnetism: no moments survive from a start with parallel spins.", "Band gap (SCAN): 2.35 eV, indirect, from a point near k = (0.08, 0, 0.17) to Γ. At their nearest, the two edges' k-points lie 0.21 Å⁻¹ apart. The least direct gap is 2.37 eV, at Γ. Spin–orbit coupling, which is left out, may narrow this gap. In our tests on 266 insulators with bismuth, pooled over methods from PBE and r²SCAN to hybrids and G₀W₀, it took 0.45 eV off the gap in the median, and up to 1.7. Here k is in the reciprocal axes of the conventional cell."]}, "run_times": {"this_calculation": ["VASP, SCAN single point (10 atoms, 36 k-points, spin-polarised, light settings): 2.7 min on 4 vCPUs (Intel Xeon).", "The learned potential PET-OMat, finite-difference Hessian to precondition DFT's relaxation, 2 runs (10 atoms): 8 to 9 s each on 4 vCPUs (AMD EPYC).", "VASP, SCAN relaxation (10 atoms, 36 k-points, 4 steps): 7.3 min on 4 vCPUs (Intel Xeon).", "VASP, SCAN relaxation (10 atoms, 120 k-points, 3 steps): 3.2 min on 16 vCPUs (Intel Xeon).", "VASP, SCAN single point with band energies (10 atoms, 48 k-points, bands at 92 k-points): 8.8 min on 4 vCPUs (Intel Xeon).", "Together these used 2.1 vCPU-hours."]}}